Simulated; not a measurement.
{"formula": "Y2CoRu3", "space_group": "R-3m", "property": "surface energy and work function", "of": {"face": "(1 0 -1 1)", "termination": "half a plane of Ru, with Y at 0.54 Å beneath it as cut"}, "method": {"name": "r²SCAN on a slab", "program": "dft", "known_error": "In our r²SCAN tests on four faces of Fe and Ni, work functions were 0.25 to 1.0 eV too low, and Fe's mean surface energy matched measurement; other magnets' are untested."}, "notes": ["Those differ slightly, which adds to the error of any difference between the runs, and can by itself fail a check.", "The slab was started in the crystal's magnetic order, and no other was tried at the face.", "The surface stress is rough: in our test on one face of a metal, it went from 0.8 to 1.9 N/m with the mesh and the thickness.", "The moments are sizes, for each element's outermost atoms, however deep those lie. Each is within a sphere whose radius is about 0.4 of its atom's shortest bond, so a change in that bond at the face changes the value by that alone.", "The cut leaves half of one plane on each side, and a face that ends in a whole plane can have very different values.", "The slab is bare and stoichiometric. A learned potential (PET-OMat) chose its cut and starting positions, from which r²SCAN relaxed it. A reconstruction may have been missed, and no other thickness was tried.", "The remaining notes are on the crystal's structure and ground state.", "r²SCAN puts the magnetic metals Cr, Fe and Co too low in energy beside many of their compounds, so one that has been made can seem unstable, most of all where that element is among its competing phases.", "r²SCAN can give a metal moments that are too large, or that the real one lacks, and can choose the wrong order."], "structure": {"cell": {"a": 5.273, "c": 12.816}, "sites": [["Y", "6c", 0, 0, 0.3756], ["Co", "3a", 0, 0, 0], ["Ru", "9d", 0.5, 0, 0.5]], "relaxed_in": "r²SCAN", "starting_structure": "a calculated one from the Materials Project", "slab": {"atoms": 36, "thickness_A": 12.9, "surface_cell": {"a": 5.25, "b": 9.12, "gamma": 89.7}}}, "values": {"surface_energy_J_per_m2": 1.91, "work_function_eV": 2.86, "tensile_surface_stress_averaged_over_directions_N_per_m": 3.3, "outer_atoms_move_out_from_slab_middle_A": {"Ru": -0.33}, "moment_within_spheres_of_topmost_atoms_μB": {"Co": 1.77}, "their_moment_within_spheres_in_the_crystal_μB": {"Co": 1.6}}, "ground_state": {"method": "r²SCAN", "program": "dft", "energy_above_hull_meV_per_atom": 12, "magnetic_order": "ferromagnetic"}, "notes_on_the_results": {"notes": ["The cut breaks 29.3 Y–Ru (3.08 Å), 12.5 Y–Y (3.19 to 3.23 Å), 8.4 Ru–Ru (2.64 Å), 8.4 Y–Co (3.09 Å) and 4.2 Co–Ru (2.62 Å) bonds per nm², for the two new faces together.", "Another cut of this face gives 1.96 J/m², as the mean of its two sides."]}, "run_times": {"this_property": ["The learned potential PET-OMat, first guess at the structure, which DFT may not use (6 atoms): 8 s on 4 vCPUs (AMD EPYC).", "The learned potential PET-OMat, screening and relaxations of candidate slabs, 3 runs (at most 96 atoms): from 35 s (1 face) to 3.1 min (12 faces) on 16 vCPUs, summing to 4.3 min.", "r²SCAN relaxation in a fixed cell, 3 runs (spin-polarised, cell with vacuum): from 38 s (18 atoms, 49 k-points, 4 steps) to 7.7 min (36 atoms, 28 k-points, 9 steps) on 16 vCPUs, summing to 9.1 min.", "r²SCAN single point (18 atoms, 121 k-points, spin-polarised, cell with vacuum): 6.9 min on 4 vCPUs (Intel Xeon Platinum 8259CL).", "r²SCAN single point, 3 runs (spin-polarised): from 84 s (6 atoms, 2,178 k-points) to 3.9 min (18 atoms, 121 k-points, cell with vacuum) on 16 vCPUs (Intel Xeon), summing to 8.4 min.", "r²SCAN single point, 2 runs (6 atoms, 1,936 k-points, spin-polarised): 53 s to 4.5 min each on 4 vCPUs.", "r²SCAN single point, 3 runs (spin-polarised): from 80 s (12 atoms, 1,056 k-points) to 3.0 min (36 atoms, 66 k-points, cell with vacuum) on 16 vCPUs (AMD EPYC), summing to 5.8 min.", "r²SCAN single point (12 atoms, 1,188 k-points, spin-polarised): 8 s on one H100 GPU.", "r²SCAN relaxation in a fixed cell (18 atoms, 49 k-points, spin-polarised, cell with vacuum, 5 steps): 7 s on one H100 GPU.", "r²SCAN single point, 2 runs (spin-polarised, cell with vacuum): 2.8 min (18 atoms, 121 k-points) and 11 min (36 atoms, 66 k-points) on 16 vCPUs (AMD EPYC).", "r²SCAN relaxation in a fixed cell, 2 runs (36 atoms, 28 k-points, spin-polarised, cell with vacuum): 17 min (6 steps) and 19 min (8 steps) on 16 vCPUs (AMD EPYC).", "Together these used 22 vCPU-hours and 14 s of an H100.", "These runs were for 6 cuts of its faces together."]}}